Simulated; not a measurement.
{"formula": "Pd3AuBi6Sb2", "space_group": "R-3", "property": "Mössbauer parameters", "of": {"nucleus": "197Au"}, "method": {"name": "r²SCAN+rVV10", "program": "dft", "known_error": "Those of linear gold(I) were 11 to 38% too small, and those of square-planar gold(III) up to 1.9 mm/s off, most of all where the measured one is near zero."}, "notes": ["Spin–orbit coupling is left out, which can move the gradients at and beside Au, Bi and Sb. In our tests it moved some heavy elements' by next to nothing, and Bi's in Bi₂Se₃ by over half.", "The line was fitted to shifts from −1.47 to +2.45 mm/s, so one outside that range may be further off."], "caution": "Some of these results are doubtful; see the notes after them.", "structure": {"cell": {"a": 9.386, "c": 11.961}, "sites": [["Pd", "9d", 0.5, 0, 0.5], ["Au", "3b", 0, 0, 0.5], ["Bi", "18f", 0.0104, 0.2601, 0.6279], ["Sb", "6c", 0, 0, 0.1232]], "relaxed_in": "r²SCAN+rVV10", "starting_structure": "a calculated one, made by putting other elements into a structure from the Materials Project or the Crystallography Open Database and relaxing it with the learned potential PET-OMat"}, "values": {"sites": {"Au": {"isomer_shift_mm_per_s": null, "quadrupole_splitting_mm_per_s": -0.13}}}, "ground_state": {"method": "r²SCAN+rVV10", "program": "dft", "energy_above_hull_meV_per_atom": 26, "magnetic_order": "none"}, "notes_on_the_results": {"notes": ["The parameters are for atoms at rest. Velocities are for the γ ray of 77.3 keV. The splitting has the sign of eQVzz, for the ground level's tabulated quadrupole moment Q of +547 mb (Stone, IAEA, INDC(NDS)-0833, 2021).", "At Au the isomer shift comes out as +3.29 mm/s.", "At Au, a coarser mesh of k-points changes the quadrupole splitting by 0.09 mm/s.", "So its gradient, in 10²¹ V/m², isn't given as a value: Vzz = −1.26 along c and η = 0.", "By Löwdin's projections in the DFT code, Au's d orbitals hold 9.58 electrons, and dxy + dx²−y² − (dxz + dyz)/2 − dz² is −0.02, with z along the axis of Vzz. These counts move charge from anions to cations, so they compare only between sites with like neighbours, and to about 0.03 electron. A positive imbalance makes Vzz more positive, but uneven p orbitals, which aren't counted, often outweigh it.", "The isomer shift is against a source in Pt, from the density at the nucleus by a straight line that is fitted to the measured shifts of 12 sites. It misses those by nearly a fifth of their range, so the shift isn't given as a value."]}, "run_times": {"this_property": ["r²SCAN+rVV10 single point with electric field gradients (12 atoms, 686 k-points): 2.4 min on 4 vCPUs (Intel Xeon).", "r²SCAN+rVV10 single point with electric field gradients on a coarser k-mesh as a check (12 atoms, 324 k-points): 88 s on 4 vCPUs (Intel Xeon).", "r²SCAN+rVV10 single point (12 atoms, 324 k-points): 24 s on 16 vCPUs (AMD EPYC).", "Together these used 22 vCPU-minutes."]}}